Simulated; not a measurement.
{"formula": "Zr2Pd3Ga4", "space_group": "Cmce", "property": "optical response and colour of a metal", "method": {"name": "r²SCAN", "program": "dft", "known_error": "In our tests on 21 metals, its reflectance near 633 nm missed the measured one by 4 percentage points in the median, but by 19 to 28 in copper, TiN and AuAl₂, and in an earlier test by 38 in VN."}, "notes": ["The spectrum is that of independent particles, without local fields or spin–orbit coupling. The free electrons' damping isn't calculated, but taken as 0.1 eV. The transitions between bands are smeared by 0.1 eV, and their lifetimes, which would smooth peaks and dips, are left out.", "A reflectance is a flat surface's at normal incidence, and the colour is that of its mirror reflection in daylight. They and ε are means over polarisations. The film is free-standing and has that mean ε, and the sunlight is AM1.5G. The sphere is far smaller than the wavelength, and a value for a range is a mean over photon energy.", "The lowest plasmon is taken as the first energy at which ε₁ rises through zero with an ε₂ under 2, or under 5 if that zero is sharp. The strongest peak of energy loss can lie far higher. Over 8 eV ε₁ often grazes zero, so the plasmon can be many eV wide, and another zero could have counted. Its energy hasn't been tested against measurement."], "values": {"unscreened_plasma_energy_of_free_electrons_eV": 3.08, "least_unscreened_plasma_energy_over_polarisations_eV": 2.78, "polarisation_of_plasmon_and_onset": "along c", "lowest_plasmon_eV": 14.68, "interband_onset_eV": null, "reflectance_percent": {"450 nm": 42, "550 nm": 50, "633 nm": 55, "650 nm": 55}, "permittivity_at_633_nm": {"ε1": -3.7, "ε2": 17}, "interband_ε2": {"0.5 eV": 88, "0.75 eV": 55, "1 eV": 43, "1.25 eV": 32, "1.5 eV": 22, "2 eV": 16, "3 eV": 12, "5 eV": 10}, "plasmonic_quality_−ε1/ε2_at_633_nm": 0.22, "colour_CIELAB": {"L*": 76, "a*": 2, "b*": 8, "C*": 8}, "sunlight_absorbed_by_an_opaque_piece_percent": 41, "daylight_through_a_10_nm_film_percent": 32, "width_of_hyperbolic_range_eV": 0.0, "absorption_of_a_small_sphere_in_water_um2_per_um3": {"400 to 700 nm": 18, "700 to 1350 nm": 5.4}, "mean_interband_ε2_from_800_to_2500_nm": 45}, "structure": {"cell": {"a": 5.54, "b": 14.785, "c": 7.299}, "sites": [["Zr", "8f", 0, 0.1002, 0.4007], ["Pd", "4a", 0, 0, 0], ["Pd", "8e", 0.25, 0.2652, 0.25], ["Ga", "8e", 0.25, 0.4373, 0.25], ["Ga", "8f", 0, 0.1742, 0.0235]], "relaxed_in": "r²SCAN", "starting_structure": "a calculated one from the Alexandria database"}, "ground_state": {"method": "r²SCAN", "program": "dft", "energy_above_hull_meV_per_atom": 37, "magnetic_order": "none"}, "notes_on_the_results": {"notes": ["The free electrons' plasma energy is 3.08 eV (3.0 along a, 2.8 along b and 3.4 along c). The plasmon is given for light polarised along c, where the crystal conducts best. That polarisation's ε₁ first rises through zero at 2.71 eV, but with an ε₂ of 11 that is too damped to count as a plasmon. The lowest zero that is sharp, or has little loss, is the plasmon at 14.68 eV.", "For light polarised along c, the ε₂ of the transitions between bands is already over 1 at 0.3 eV, the lowest energy that is looked at, so no onset is given. A clear window, in which it stays under 1 just above the plasmon, is looked for only where the plasmon lies under 5 eV.", "At 633 nm, by axis, ε is −1.2 + 13i along a, −5.5 + 18i along b and −4.3 + 19i along c. Depending on the polarisation, it reflects 48% along a, 59% along b and 57% along c, a contrast of 11 points.", "The absorption of a small sphere of it in water has no strong, clear peak between 0.5 and 5 eV, but rises to 50 μm² per μm³ by 5 eV. The sphere's plasmon needs ε₁ near −3.5 and a small ε₂.", "From 2.13 eV to 2.70 eV, ε₁ is negative for one polarisation and positive for another, and that is the widest of several such stretches. But to count as hyperbolic it has to be larger in size than ε₂ in both, and no such range is 0.05 eV wide. Within that stretch it comes nearest at 2.44 eV, where ε is 2.5 + 11i along a, −1.7 + 12i along b and −2.7 + 12i along c."]}, "run_times": {"this_property": ["r²SCAN single point with independent-particle optics (18 atoms, 216 k-points, 108-point k-mesh for the optics, 271 bands, k·p interpolation between the k-points): 1.9 min on 16 vCPUs (Intel Xeon)."]}}